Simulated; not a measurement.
{"formula": "Na3DyI6", "space_group": "C2", "property": "refractive index and optical absorption", "method": {"name": "r²SCAN+rVV10 by independent particles, moved to HSE06's gap, without excitons, local fields, phonons or spin–orbit coupling", "program": "our DFT code", "known_error": "We have no test with 4f electrons held in the core, and in our tests on 54 other crystals with direct gaps over 1.2 eV, it missed the refractive index measured below the gap by 3% on average."}, "notes": ["If p, d or f levels of I form a band edge, spin–orbit coupling mixes them, which can brighten a weak or forbidden transition, though not one that parity forbids, and can shrink the spread between polarisations. The 4f electrons of Dy are held in the core, so every transition from or to them is missing, and the real crystal can absorb light below these onsets.", "The onsets rest on HSE06's gap, which is too narrow in such halides, and leave out excitons, which lower a real edge and so take back part of that error. In our tests on five, that gap lay from 1.5 eV under the measured edge of absorption to 0.3 above it.", "Coordinates of k are in the reciprocal axes of the conventional cell.", "The remaining notes are on the crystal's structure and ground state.", "Dy is calculated as trivalent, with its 4f electrons held in the core, so their moment and levels are left out. Its PAW file is pslibrary's, regenerated with an added f projector that was set by agreement with VASP.", "The gap in r²SCAN+rVV10 is usually too narrow, but the 4f levels that are left out, above all Pr's and Tb's, can really lie inside a wide gap, and make the real one narrower still.", "With spin–orbit coupling a gap in r²SCAN+rVV10 is usually too narrow, so it needn't be nearer the real one than the gap without.", "The ground state's values with spin–orbit coupling are our DFT code's without it, plus the changes that VASP finds in r²SCAN, since our DFT code can't add it with our PAW files that hold 4f electrons in the core."], "caution": "Some of these results are doubtful; see the notes after them.", "values": {"refractive_index_at_long_wavelengths": 1.93, "electronic_permittivity": 3.71, "refractive_index_at_589_nm": 1.99, "birefringence_at_long_wavelengths": 0.006, "birefringence_at_589_nm": 0.007, "abbe_number": 21, "onset_of_direct_absorption_at_1_per_μm_eV": 4.52, "onset_above_band_gap_eV": 0.22, "onset_of_direct_absorption_at_10_per_μm_eV": 4.66, "direct_absorption_at_589_nm_per_μm": 0, "efficiency_of_an_ideal_solar_cell_0.5_μm_thick_by_direct_absorption_percent": 0.0}, "structure": {"cell": {"a": 7.747, "b": 13.344, "c": 7.688, "beta": 110.06}, "sites": [["Na", "2a", 0, 0, 0], ["Na", "2a", 0, 0.3352, 0], ["Na", "2b", 0, 0.8384, 0.5], ["Dy", "2a", 0, 0.6671, 0], ["I", "4c", 0.2433, 0.8264, 0.247], ["I", "4c", 0.2369, 0.6675, 0.7578], ["I", "4c", 0.2431, 0.5083, 0.2466]], "relaxed_in": "r²SCAN+rVV10", "starting_structure": "a guess, made by putting other elements into another crystal's structure, and relaxing or resizing it with learned potentials"}, "ground_state": {"method": "r²SCAN+rVV10", "program": "our DFT code", "energy_above_hull_meV_per_atom": 9, "magnetic_order_without_4f_moments": "none"}, "notes_on_the_results": {"notes": ["Every transition is moved up by 0.61 eV, which makes the least direct gap 4.37 eV, as in HSE06. The band gap in HSE06 is 4.30 eV, and without phonons nothing is absorbed between the two.", "The transition across r²SCAN+rVV10's least direct gap, at the zone-boundary point k = (0, 1, 0), is weak: its Kane energy 2|p|²/m is 0.11 eV, as a mean over polarisations. The first transition at that point whose mean Kane energy is 1 eV or more lies 0.71 eV higher.", "Some polarisation reaches 1 per μm at 4.43 eV, and at 4.57 eV all of them do, a spread of 0.14 eV. The first polarisation lies at 43° from a and the last along b, 90° apart.", "Up to 11 eV, the mean ε₂, smoothed by 0.1 eV, has peaks of 5.0 at 5.2 eV, 7.0 at 7.8 eV and 5.5 at 9.1 eV.", "Spin–orbit coupling, which is left out, narrows the least direct gap by an estimated 0.18 eV, and may move the onsets by as much.", "The remaining notes are on the crystal's structure and ground state.", "Learned potentials relaxed some other structures of this formula and put them higher, and DFT didn't calculate them, so one may still be lower.", "The ground state's band edges weren't searched for again with spin–orbit coupling, so its gap with that may be too wide."]}, "run_times": {"this_property": ["Our DFT code, HSE06 single point with band energies (10 atoms, 20 k-points, bands at 4 k-points): 2.1 min on 16 vCPUs (Intel Xeon).", "Our DFT code, r²SCAN+rVV10 single point with independent-particle optics (10 atoms, 60 k-points, 139 bands, k·p interpolation between the k-points): 3.2 min on 4 vCPUs (Intel Xeon).", "Our DFT code, r²SCAN+rVV10 single point with independent-particle optics (10 atoms, 60 k-points, 1 k-point for the optics, 35 empty bands): 1.8 min on 4 vCPUs (Intel Xeon).", "Together these used 54 vCPU-minutes."]}}